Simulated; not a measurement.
{"formula": "C16H16N2O4", "space_group": "P-1", "property": "band gap", "method": {"name": "HSE06, without phonons or spin–orbit coupling, but for the values that name the coupling", "program": "dft", "known_error": ""}, "notes": ["Coordinates of k are in the reciprocal axes of the conventional cell."], "values": {"band_gap_eV": 3.82, "gap_type": "indirect", "valence_top_at": "zone-boundary point k = (0.5, 0.5, 0.5)", "conduction_bottom_at": "zone-boundary point k = (0, 0.5, 0)", "least_direct_gap_eV": 3.99, "least_direct_gap_at": "zone-boundary point k = (0, 0.5, 0)", "band_gap_with_spin_orbit_eV": 3.82}, "structure": {"cell": {"a": 4.393, "b": 4.954, "c": 15.203, "alpha": 90.03, "beta": 83.06, "gamma": 88.91}, "sites": [["C", "2i", 0.0383, 0.4246, 0.2344], ["C", "2i", 0.0374, 0.5729, 0.8522], ["C", "2i", 0.0915, 0.237, 0.087], ["C", "2i", 0.2497, 0.2292, 0.2596], ["C", "2i", 0.2962, 0.0401, 0.1115], ["C", "2i", 0.3323, 0.2392, 0.3508], ["C", "2i", 0.3738, 0.0385, 0.1969], ["C", "2i", 0.3771, 0.9499, 0.536], ["H", "2i", 0.0292, 0.2405, 0.0201], ["H", "2i", -0.0122, 0.4288, 0.6514], ["H", "2i", 0.2014, 0.4227, 0.8701], ["H", "2i", 0.1761, 0.0836, 0.539], ["H", "2i", 0.3118, 0.7457, 0.5201], ["H", "2i", 0.3945, 0.8895, 0.0641], ["H", "2i", 0.405, 0.1059, 0.6642], ["H", "2i", 0.463, 0.1125, 0.7852], ["O", "2i", 0.0919, 0.392, 0.707], ["O", "2i", 0.2299, 0.4264, 0.4027], ["N", "2i", 0.4813, 0.9527, 0.6229]], "relaxed_in": "r²SCAN+rVV10", "starting_structure": "a measured one from the Crystallography Open Database"}, "ground_state": {"method": "r²SCAN+rVV10", "program": "dft", "energy_above_hull_meV_per_atom": 163, "band_gap_eV": 3.07, "magnetic_order": "none"}, "notes_on_the_results": {"notes": ["Spin–orbit coupling doesn't change the gap in r²SCAN on this structure, and so is taken not to change HSE06's.", "The remaining notes are on the crystal's structure and ground state.", "Its volume ends 7% smaller than in the measured structure from which it began. The calculation leaves out thermal and zero-point expansion."]}, "run_times": {"this_property": ["HSE06 single point with band energies (38 atoms, 18 k-points, bands at 6 k-points): 14 s on 16 vCPUs (Intel Xeon).", "r²SCAN single point, 2 runs (38 atoms): 7 s (36 k-points) and 15 s (112 k-points) on 16 vCPUs (Intel Xeon).", "r²SCAN single point with band energies, 3 runs (38 atoms, 36 k-points): from 5 s (bands at 30 k-points) to 22 s (bands at 107 k-points) on 16 vCPUs, summing to 36 s.", "r²SCAN+SOC single point with band energies (38 atoms, 36 k-points, with a search for the band edges over many further k-points): 24 s on 16 vCPUs (Intel Xeon).", "Together these used 26 vCPU-minutes.", "Of these, the runs added for a study of the band edges with spin–orbit coupling (methods run: r²SCAN, r²SCAN+SOC) used 22 vCPU-minutes.", "A calculation may also rest on runs that weren't added for it."]}}